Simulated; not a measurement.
{"formula": "Cd2I3Br", "space_group": "Pmm2", "property": "relaxed structure and formation energy", "method": {"name": "r²SCAN+rVV10", "program": "our DFT code", "known_error": "On layered crystals in our tests, it missed measured formation enthalpies by 0.08 eV per atom and volumes by 1.9% on average. Its competing phases and elements may have used any of our builds. Put on one zero, their energies agreed within 0.13 meV per atom in nine of ten, but about one magnetic run in fifty ended in another state."}, "notes": ["A learned potential took the relaxation's first steps, and DFT finished it. No distortion of lower symmetry was looked for, except any that an order of spins or orbitals brings, so the crystal may be unstable against one.", "The values with spin–orbit coupling rest on a further run, with no atom moved. All the others leave it out. In our tests on six compounds, our DFT code and VASP differed by 0.01 eV per atom on average in the coupling's effect on the formation energy.", "The hull is built from a list of measured and predicted phases of these elements, in the same method. Most of those were relaxed by a learned potential and then loosely by DFT, which in a few left the potential's cell as it was.", "A label such as Cd1 counts that element's sites, in the structure's order.", "The formation energy is relative to hcp Cd, solid I₂ and solid Br₂.", "Our list of phases has no other structure of this formula, so none was compared.", "The gap of a halide in r²SCAN+rVV10 is typically 25 to 35% too narrow, by our tests.", "With spin–orbit coupling a gap in r²SCAN+rVV10 is usually too narrow, so it needn't be nearer the real one than the gap without."], "structure": {"cell": {"a": 4.312, "b": 4.38, "c": 12.226}, "sites": [["Cd", "1a", 0, 0, 0], ["Cd", "1d", 0.5, 0.5, 0.4797], ["I", "1b", 0, 0.5, 0.3345], ["I", "1b", 0, 0.5, 0.858], ["I", "1c", 0.5, 0, 0.6231], ["Br", "1c", 0.5, 0, 0.1242]], "relaxed_in": "r²SCAN+rVV10", "before_relaxation": {"source": "a calculated one from the Open Quantum Materials Database", "space_group": "Pmm2", "cell": {"a": 4.374, "b": 4.475, "c": 12.747}, "sites": [["Cd", "1a", 0, 0, 0], ["Cd", "1d", 0.5, 0.5, 0.4922], ["I", "1b", 0, 0.5, 0.3525], ["I", "1b", 0, 0.5, 0.8648], ["I", "1c", 0.5, 0, 0.6297], ["Br", "1c", 0.5, 0, 0.1206]]}}, "values": {"formation_energy_eV_per_atom": -0.747, "energy_above_hull_meV_per_atom": 48, "cohesive_energy_eV_per_atom": 2.16, "band_gap_eV": 2.42, "gap_is_direct": true, "least_direct_gap_eV": 2.42, "density_g_per_cm3": 4.93, "volume_Å3_per_atom": 38.48, "magnetic_order": "none", "formation_energy_with_spin_orbit_eV_per_atom": -0.735, "band_gap_with_spin_orbit_eV": 2.19, "least_direct_gap_with_spin_orbit_eV": 2.19, "dimensions_of_bonding": 2, "is_polar": true, "nearest_neighbours_Å": {"Cd–Br": 2.64, "Cd–I": 2.79}, "neighbours": {"Cd1": "2 Br at 2.64 Å and 2 I at 2.79 Å [CdBr₂I₂ tetrahedron, angles 103 to 111°]", "Cd2": "4 I (2 at 2.79 and 2 at 2.81 Å) [CdI₄ tetrahedron, angles 101 to 113°]", "I1": "2 Cd at 2.79 Å (101° apart)", "I2": "2 Cd at 2.79 Å (103° apart)", "I3": "2 Cd at 2.81 Å (103° apart)", "Br": "2 Cd at 2.64 Å (110° apart)"}, "lowest_mixture_of_other_formulas": [{"formula": "CdI2", "space_group": "P6_3mc", "share_of_atoms": 0.75, "formation_energy_eV_per_atom": -0.71, "structure_is_from": "the Materials Project"}, {"formula": "CdBr2", "space_group": "P6_3mc", "share_of_atoms": 0.25, "formation_energy_eV_per_atom": -1.048, "structure_is_from": "the Materials Project"}], "energy_above_that_mixture_meV_per_atom": 48}, "notes_on_the_results": {"notes": ["Through its 2 I and 2 Br, Cd1 shares corners with 4 Cd (Cd–Br/I–Cd 103 to 110°). Through its 4 I, Cd2 shares corners with 4 Cd (Cd–I–Cd 101 to 103°).", "The strongest bonds, judged by their lengths, form layers, and the shortest contact between those is I–Br at 4.01 Å.", "No moments survive from a start with parallel spins.", "The band gap is direct, at Γ."]}, "run_times": {"relaxation_and_ground_state": ["The learned potential PET-MAD, first guess at the structure, which DFT may not use (6 atoms): 12 s on 4 vCPUs (AMD EPYC).", "Our DFT code, r²SCAN+rVV10 single point, 2 runs (6 atoms): 14 s (32 k-points) and 27 s (36 k-points, spin-polarised) on 4 vCPUs (Intel Xeon).", "Our DFT code, r²SCAN+rVV10 relaxation (6 atoms, 36 k-points, 7 steps): 32 s on 4 vCPUs (Intel Xeon).", "Our DFT code, r²SCAN+rVV10 relaxation (6 atoms, 196 k-points, 2 steps): 31 s on 16 vCPUs (Intel Xeon).", "Our DFT code, r²SCAN+rVV10 single point with band energies, 2 runs (6 atoms, 36 k-points): 23 s (bands at 21 k-points) and 39 s (bands at 84 k-points) on 4 vCPUs (Intel Xeon).", "Our DFT code, r²SCAN+rVV10+SOC single point with band energies, 2 runs (6 atoms, 32 k-points): 10 s (bands at 12 k-points) and 17 s (with a search for the band edges over many further k-points) on 16 vCPUs (Intel Xeon).", "Together these used 25 vCPU-minutes."]}}